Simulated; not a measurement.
{"formula": "PmSmHo2N4", "space_group": "P2/m", "property": "refractive index and optical absorption", "method": {"name": "r²SCAN by independent particles, moved to HSE06's gap, without excitons, local fields, phonons or spin–orbit coupling", "program": "our DFT code", "known_error": "We have no test with 4f electrons held in the core, and in our tests on 54 other crystals with direct gaps over 1.2 eV, it missed the refractive index measured below the gap by 3% on average."}, "notes": ["The onsets share the error of HSE06's gap. In our tests on six semiconductors with 4f electrons in the core, HSE06's gap was narrower than the measured one, mostly an edge of absorption, by 0.35 eV on average and by up to 0.6.", "The remaining notes are on the crystal's structure and ground state.", "Pm, Sm and Ho are calculated as trivalent, with their 4f electrons held in the core, so those moments and levels are left out. Their PAW files are pslibrary's, regenerated with an added f projector that was set by agreement with VASP.", "Sm's empty 4f level may really lie below the conduction band, and narrow the gap."], "caution": "The crystal's structure or ground state is in some doubt; see the notes after the results.", "structure": {"cell": {"a": 6.08, "b": 3.51, "c": 6.086, "beta": 109.45}, "sites": [["Pm", "1a", 0, 0, 0], ["Sm", "1e", 0.5, 0.5, 0], ["Ho", "1f", 0, 0.5, 0.5], ["Ho", "1g", 0.5, 0, 0.5], ["N", "2m", 0.2478, 0, 0.7406], ["N", "2n", 0.2543, 0.5, 0.2602]], "relaxed_in": "r²SCAN", "starting_structure": "a calculated one from the Alexandria database"}, "values": {"refractive_index_at_long_wavelengths": 3.34, "electronic_permittivity": 11.1, "refractive_index_at_589_nm": 2.81, "refractive_index_at_589_nm_by_polarisation": {"perpendicular to the ab plane": 2.8, "along a": 2.82, "along b": 2.82}, "birefringence_at_long_wavelengths": 0.033, "birefringence_at_589_nm": 0.019, "abbe_number": null, "onset_of_direct_absorption_at_1_per_μm_eV": 0.94, "onset_above_band_gap_eV": 0.23, "onset_of_direct_absorption_at_10_per_μm_eV": 1.07, "direct_absorption_at_589_nm_per_μm": 23, "efficiency_of_an_ideal_solar_cell_0.5_μm_thick_by_direct_absorption_percent": 20.3}, "ground_state": {"method": "r²SCAN", "program": "our DFT code", "energy_above_hull_meV_per_atom": 19, "magnetic_order_without_4f_moments": "none"}, "notes_on_the_results": {"notes": ["Every transition is moved up by 0.47 eV, which makes the least direct gap 0.71 eV, as in HSE06. That is also its band gap.", "The transition across r²SCAN's least direct gap, at Γ, is forbidden or nearly so: its Kane energy 2|p|²/m is under 0.01 eV. The first transition at that point whose mean Kane energy is 1 eV or more lies 0.30 eV higher.", "The polarisations' onsets lie close together: their spread, from where one reaches 1 per μm to where all do, is 0.02 eV.", "Up to 8 eV, the mean ε₂, smoothed by 0.1 eV, has a peak of 7.9 at 1.3 eV.", "Light of 589 nm lies above the direct gap, so the index there is the real part of a complex one, which we haven't tested and which can change fast with the wavelength. The mean index doesn't rise from 656 nm to 486, where it is 2.92 and 2.66, so it has no Abbe number.", "Sunlight (AM1.5G) offers 60.4 mA/cm² above the band gap of 0.71 eV, of which a film 500 nm thick on a mirror, with no reflection at its front, absorbs 51.8. With only the radiative loss of a perfect absorber with that gap, a film's efficiency would be 20.3%. That is as uncertain as the absorption near the edge.", "The shift exceeds the gap that it corrects, so the strength of the absorption near the edge is uncertain. The 4f electrons of Pm, Sm and Ho are held in the core, so every transition from or to them is missing, and the real crystal can absorb light below these onsets.", "The remaining notes are on the crystal's structure and ground state.", "In r²SCAN, a gap as narrow as this crystal's is often half the real one, or less."]}, "run_times": {"this_property": ["Our DFT code, HSE06 single point with band energies, 2 runs (8 atoms, 128 k-points): 2.3 min (bands at 1 k-point) and 2.8 min (bands at 5 k-points) on 16 vCPUs.", "Our DFT code, r²SCAN single point with independent-particle optics (8 atoms, 250 k-points, 79 bands, k·p interpolation between the k-points): 1.8 min on 4 vCPUs (AMD EPYC).", "Our DFT code, r²SCAN single point with independent-particle optics (8 atoms, 250 k-points, 1 k-point for the optics, 31 empty bands): 25 s on 4 vCPUs (Intel Xeon).", "Together these used 90 vCPU-minutes."]}}